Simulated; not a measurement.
{"formula": "Ba2CrO4", "space_group": "Pnma", "property": "dielectric response", "method": {"name": "r²SCAN+U (U = 1 eV on Cr) finite displacements for the vibrations and the Born charges, by forces and Berry phases, and HSE06 perturbation theory for the electronic permittivity, at 0 K, in its magnetic order and averaged over that order's domains", "program": "dft", "known_error": "In our tests of this method on magnetic insulators in which HSE06 gave a value, most of them with a U, the electronic permittivity was typically 5% from the measured one (12 crystals, whose mean errors reached 10%), and the static one typically 7% (15, many measured at room temperature, whose mean errors reached 21%)."}, "notes": ["Perturbation theory here doesn't take r²SCAN with spin, so the electronic permittivity is HSE06's, on the same structure.", "The indices and the reflectance, at normal incidence, hold well below the gap and above the vibrations, and the polarisability is by Clausius and Mossotti's relation. A single permittivity is a mean over directions, and the single index and the reflectance follow from the mean electronic permittivity. The principal indices are listed lowest first, and the birefringence is their spread.", "Tensors have x along a and y in the plane of a and b, and a Born tensor is that of the atom at its site's listed position, with a row for each direction of the field. An element's sites are numbered in the structure's order.", "The listed frequencies are harmonic, at Γ and transverse, with each degenerate set given once, and a negative one is imaginary. Stability away from Γ wasn't calculated.", "The remaining notes are on the crystal's structure and ground state.", "In our tests on oxides, the gap in r²SCAN with a U missed measured ones by 0.5 eV on average, and was about as often too wide as too narrow.", "r²SCAN+U can choose the wrong magnetic order, or give one to a crystal that really has none."], "caution": "Some of these results are doubtful; see the notes after them.", "values": {"static_permittivity": 21.6, "electronic_permittivity": 3.77, "ionic_permittivity": 17.9, "refractive_index": 1.94, "principal_refractive_indices": [1.896, 1.943, 1.982], "birefringence": 0.085, "reflectance_below_the_gap": 0.102, "electronic_polarisability_Å3_per_formula_unit": 13.6, "static_permittivity_tensor": [[15.5, 0, 0], [0, 32.9, 0], [0, 0, 16.5]], "electronic_permittivity_tensor": [[3.93, 0, 0], [0, 3.77, 0], [0, 0, 3.6]], "born_charges_e": [{"site": "Ba1", "mean": 2.93, "tensor": [[2.81, 0, -0.02], [0, 2.76, 0], [-0.13, 0, 3.21]]}, {"site": "Ba2", "mean": 2.76, "tensor": [[3.3, 0, -0.08], [0, 2.7, 0], [0.02, 0, 2.29]]}, {"site": "Cr", "mean": 3.39, "tensor": [[3.75, 0, -0.04], [0, 3.61, 0], [0.07, 0, 2.81]]}, {"site": "O1", "mean": -2.25, "tensor": [[-3.87, 0, -0.11], [0, -1.39, 0], [0, 0, -1.5]]}, {"site": "O2", "mean": -2.26, "tensor": [[-2.08, 0, -0.46], [0, -1.83, 0], [-0.43, 0, -2.89]]}, {"site": "O3", "mean": -2.28, "tensor": [[-1.96, -0.4, 0.32], [-0.63, -2.93, 0.62], [0.21, 0.64, -1.96]]}], "infrared_active_frequencies_cm-1": [52, 61, 62, 88, 100, 106, 110, 120, 133, 142, 149, 152, 154, 173, 188, 196, 255, 284, 294, 294, 316, 316, 344, 353, 662, 684, 700, 730, 732, 769, 777], "permittivity_that_each_adds": [0.35, 2.96, 0.28, 5.02, 0.8, 0.15, 0.0, 0.33, 0.69, 1.48, 0.23, 0.85, 1.5, 1.15, 0.24, 0.14, 0.02, 0.02, 0.17, 0.19, 0.05, 0.07, 0.18, 0.01, 0.24, 0.36, 0.29, 0.02, 0.09, 0.01, 0.0], "other_optical_frequencies_cm-1": [-8, 55, 57, 60, 62, 65, 70, 74, 87, 88, 90, 91, 98, 98, 115, 124, 135, 135, 135, 135, 136, 157, 158, 159, 168, 168, 177, 187, 206, 249, 262, 271, 280, 282, 291, 313, 318, 319, 321, 367, 379, 646, 657, 683, 684, 687, 707, 729, 769, 777], "highest_polar_longitudinal_frequency_cm-1": 819}, "structure": {"cell": {"a": 7.637, "b": 5.9, "c": 10.526}, "sites": [["Ba", "4c", 0.0059, 0.25, 0.1961], ["Ba", "4c", 0.3494, 0.25, 0.9262], ["Cr", "4c", 0.2816, 0.25, 0.5783], ["O", "4c", 0.0107, 0.25, 0.9197], ["O", "4c", 0.1888, 0.25, 0.4217], ["O", "8d", 0.1915, 0.0046, 0.648]], "relaxed_in": "r²SCAN+U (U = 1 eV on Cr)", "starting_structure": "a calculated one from the Materials Project"}, "ground_state": {"method": "r²SCAN+U", "program": "dft", "energy_above_hull_meV_per_atom": 0, "magnetic_order": "ferrimagnetic", "kind_of_order_is_decided_in_this_method": false}, "notes_on_the_results": {"notes": ["Of the 17.9 that the ions add to the mean permittivity, 5.02 comes from the vibration at 88 cm⁻¹ (kinetic energy 57% Ba and 34% O), 2.96 from that at 61 cm⁻¹ (63% O and 37% Ba) and 1.50 from that at 154 cm⁻¹ (76% O and 15% Ba).", "The lowest optical vibration's kinetic energy is 48% Ba and 46% O, and the highest one's 94% O.", "The lowest frequency is too near zero to tell whether the crystal would distort, since for such a vibration a real one under 23 cm⁻¹ can't be told from an imaginary one.", "By site, the lowest vibration's kinetic energy is 35% O1, 28% Ba2 and 21% Ba1.", "The structure's symmetry forbids piezoelectricity.", "For comparison, the crystal was relaxed again and calculated wholly in PBEsol, with a U of 2.8 eV on Cr. Its volume there is 2.7% smaller. That gives a mean electronic permittivity of 4.50 and no firm static one, with the lowest vibration at 30i cm⁻¹. That relaxation, and any run in PBEsol with phonons or Berry phases, count in this record's times, but not in its values.", "The remaining notes are on the crystal's structure and ground state.", "The magnetic order is undecided, since the lowest states are too close to rank with confidence.", "The gap depends on the order: in r²SCAN+U and on the same k-points, another state, with opposed spins and no net moment, has a gap that is 0.08 eV wider."]}, "run_times": {"this_property": ["r²SCAN+U finite-difference Γ-point phonons with their ground state (28 atoms, 36 k-points, spin-polarised): 1.8 h on 16 vCPUs (AMD EPYC).", "r²SCAN+U single point with Berry-phase polarisation, 105 runs (28 atoms, 60 k-points, spin-polarised): 2.2 to 10 min each on 16 vCPUs, summing to 6.4 h.", "HSE06 single point (28 atoms, 12 k-points, spin-polarised): 7.1 min on 16 vCPUs (AMD EPYC).", "HSE06 DFPT permittivity and Born charges with their ground state (28 atoms, 12 k-points, spin-polarised): 30 min on 32 vCPUs (AMD EPYC).", "PBEsol+U single point, 2 runs (28 atoms, 24 k-points, spin-polarised): 38 to 50 s each on 4 vCPUs (AMD EPYC).", "PBEsol+U single point (28 atoms, 90 k-points, spin-polarised): 40 s on 16 vCPUs (AMD EPYC).", "PBEsol+U search for the lowest filling of the orbitals (28 atoms, 8 k-points, spin-polarised, light settings): 32 s on 4 vCPUs (AMD EPYC).", "PBEsol+U relaxation (28 atoms, 24 k-points, spin-polarised, 6 steps): 33 s on 16 vCPUs (AMD EPYC).", "PBEsol+U single point with band energies, 2 runs (28 atoms, 90 k-points, spin-polarised): 59 s (bands at 15 k-points) and 84 s (bands at 74 k-points) on 16 vCPUs (AMD EPYC).", "PBEsol+U DFPT Γ-point phonons, permittivity and Born charges with their ground state (28 atoms, 48 k-points, 192-point k-mesh for the field's response in a reduced basis, spin-polarised): 2.3 h on 16 vCPUs (AMD EPYC).", "Together these used 187 vCPU-hours."]}}